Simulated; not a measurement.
{"material": "HfRh₃ on BAs(001)", "family": "metallic compounds on III–V and II–VI semiconductors", "design": {"semiconductor": "BAs", "face": "(001)", "contact": "HfRh3"}, "name": "HfRh₃ on BAs(001)", "semiconductor": "BAs", "semiconductor_face": "(001)", "contact": "HfRh3", "contact_structure": "relaxed from COD 1537856", "contact_space_group": "Pm-3m", "spin": "none, so any magnetic order is left out", "terminating_element": null, "segregated_element": null, "method": "Periodic cells of alternating semiconductor and contact, each with two interfaces and its own orientation of the contact, which takes the strain. The learned potential PET-MAD chose each cell's endings and arrangement. Our DFT code then relaxed all but the semiconductor's middle in r²SCAN (PAW, 480 eV). A barrier joins r²SCAN's Fermi level to the bulk's HSE06 band edges through the electrostatic potential in that middle, with spin–orbit coupling in the valence edge. It and the interface energy are means of the cell's two interfaces. The interface energy is against the bulk semiconductor and the strained contact, whose strain energy is the learned potential's, at the chemical potentials given, which are in the middle of any range that is left free, and against the pure element for any added atoms. That with no reservoir has each cell at the potentials that favour it least, of those that the two crystals allow. A relaxation has settled once its forces are under 0.12 eV/Å and the next step promises under 0.03 eV, or once they are under 0.35 eV/Å and two steps have gained under 0.03 eV.", "check_against_measurements": {"summary": "This method failed its comparison with measurements on such contacts. Against 47 published barriers of cleanly laid contacts on III–V crystals, nearly all pure metals and two on an antimony-covered face, it was 0.30 eV off (root mean square), and 0.19 eV too low on average. The difference between two contacts on one crystal was 0.22 eV off, which is worse than the 0.17 eV of predicting none, though the difference between two semiconductors under one metal did beat that. These compounds, the ordered alloys and interface energies are unchecked. So these values are this method's, and aren't known to be a real contact's.", "properties": {}}, "notes": ["arsenic's chemical potential is against its layers as r²SCAN relaxed them, which lie much further apart than in grey arsenic", "every interface is clean and at 0 K; the search lets the outer 3 to 4 Å of each crystal mix, which for a reactive metal can take up most or all of the contact, as that may be only 11 Å thick", "the search is short and can miss the lowest arrangement, and the barriers have no image lowering or band bending", "the k-mesh is shifted to leave out the zone's centre, so states at a band's very edge aren't sampled; a negative barrier means that the Fermi level lies in the band, and its size is rough", "VASP supplied the band edges' small steps from the k-mesh to the true extrema, and the spin–orbit shift"], "caution": "Some of these results are doubtful; see the notes after them.", "electron_barrier_eV": 1.31, "hole_barrier_eV": 0.45, "hse06_band_gap_eV": 1.76, "interface_energy_J_per_m2": 0.71, "interface_energy_with_no_reservoir_J_per_m2": 1.19, "values_are": "means over the cells", "cells_without_a_result": 0, "barrier_standard_error_eV": 0.1, "barrier_standard_error_is": "from the 0.14 eV by which such a contact's cells usually scatter", "chemical_potentials_against_the_elements_eV": {"B": -0.1, "As": -0.1, "Hf": -1.56, "Rh": -0.52}, "cells": [{"contact_face": "(110)", "contact_strains_percent": [5.9, -0.2], "area_angstrom2": 68.7, "formula": "As54B56Hf18Rh48", "electron_barrier_eV": 1.4, "hole_barrier_eV": 0.36, "interface_energy_J_per_m2": 0.51, "k_mesh": [4, 4, 1], "largest_force_eV_per_angstrom": 0.084, "relaxation_settled": true, "thickest_mixed_layer_angstrom": 0.6, "contact_atoms": 66, "contact_atoms_over_3.6_angstrom_from_the_semiconductors": 37, "structure_from_the_learned_potential": {"lattice_angstrom": [[6.769, 0.0, 0.0], [0.0, 10.154, 0.0], [-1.038, 2.081, 37.457]], "species": ["Hf", "Hf", "Hf", "Rh", "Rh", "Rh", "Rh", "Rh", "Rh", "Rh", "Rh", "Rh", "Hf", "Hf", "Hf", "B", "B", "Rh", "Rh", "Rh", "B", "B", "As", "As", "As", "As", "As", "As", "B", "B", "B", "B", "B", "B", "As", "As", "As", "As", "As", "As", "B", "B", "B", "B", "B", "B", "As", "As", "As", "As", "As", "As", "B", "B", "B", "B", "B", "B", "As", "As", "As", "As", "As", "As", "B", "B", "B", "B", "B", "B", "As", "As", "As", "As", "As", "As", "B", "B", "B", "B", "B", "B", "As", "As", "As", "As", "As", "As", "B", "B", "B", "B", "B", "B", "As", "As", "As", "As", "As", "As", "B", "B", "B", "B", "B", "B", "As", "As", "As", "As", "As", "As", "B", "B", "B", "B", "B", "B", "As", "As", "As", "As", "As", "As", "B", "Rh", "B", "Rh", "Rh", "B", "B", "Hf", "Hf", "Hf", "Rh", "Rh", "Rh", "Rh", "Rh", "Rh", "Rh", "Rh", "Rh", "Hf", "Hf", "Hf", "Rh", "Rh", "Rh", "Rh", "Rh", "Rh", "Hf", "Hf", "Hf", "Rh", "Rh", "Rh", "Rh", "Rh", "Rh", "Rh", "Rh", "Rh", "Hf", "Hf", "Hf", "Rh", "Rh", "Rh", "Rh", "Rh", "Rh", "Rh", "Rh", "Rh"], "cartesian_positions_angstrom": [[6.189, 8.474, -14.089], [3.955, 1.691, -14.094], [1.691, 5.078, -14.041], [6.193, 3.387, -13.991], [3.962, 6.772, -13.987], [1.69, 0.004, -13.974], [1.75, 7.694, -12.655], [1.634, 2.47, -12.652], [3.927, 9.281, -12.633], [6.224, 0.879, -12.636], [3.978, 4.275, -12.59], [6.18, 5.889, -12.58], [3.924, 6.845, -11.375], [6.221, 3.322, -11.375], [1.689, 0.007, -11.376], [2.827, 3.274, -11.292], [0.57, 6.89, -11.285], [6.188, 8.623, -11.177], [3.964, 1.537, -11.179], [1.693, 5.075, -10.991], [5.867, 0.552, -10.591], [4.284, 9.607, -10.585], [3.481, 8.351, -9.052], [6.675, 1.805, -9.057], [0.113, 5.422, -8.945], [3.274, 4.736, -8.944], [6.766, 8.015, -8.916], [3.39, 2.142, -8.915], [1.749, 8.423, -7.854], [1.636, 1.734, -7.855], [5.078, 5.077, -7.824], [5.077, 1.758, -7.75], [5.078, 8.397, -7.748], [1.692, 5.079, -7.659], [1.693, 0.003, -6.679], [5.078, 0.002, -6.631], [5.102, 3.411, -6.552], [5.055, 6.744, -6.551], [1.763, 6.784, -6.539], [1.623, 3.373, -6.539], [3.382, -0.008, -5.43], [3.37, 3.388, -5.39], [3.401, 6.763, -5.328], [0.004, 0.011, -5.43], [-0.015, 3.394, -5.328], [0.016, 6.767, -5.388], [3.385, 1.684, -4.207], [3.379, 5.066, -4.172], [3.389, 8.474, -4.187], [-0.003, 1.682, -4.187], [0.006, 5.09, -4.172], [0.0, 8.473, -4.206], [5.077, 8.461, -2.992], [5.077, 1.692, -2.992], [5.077, 5.077, -2.992], [1.692, 8.461, -2.992], [1.692, 1.692, -2.992], [1.692, 5.077, -2.992], [5.077, 0.0, -1.795], [5.077, 3.384, -1.795], [5.077, 6.769, -1.795], [1.692, 0.0, -1.795], [1.692, 3.384, -1.795], [1.692, 6.769, -1.795], [0.0, 6.769, -0.598], [0.0, 0.0, -0.598], [0.0, 3.384, -0.598], [3.384, 6.769, -0.598], [3.384, 0.0, -0.598], [3.384, 3.384, -0.598], [0.0, 8.461, 0.598], [0.0, 1.692, 0.598], [0.0, 5.077, 0.598], [3.384, 8.461, 0.598], [3.384, 1.692, 0.598], [3.384, 5.077, 0.598], [1.692, 5.077, 1.795], [1.692, 8.461, 1.795], [1.692, 1.692, 1.795], [5.077, 5.077, 1.795], [5.077, 8.461, 1.795], [5.077, 1.692, 1.795], [1.692, 6.769, 2.992], [1.692, 0.0, 2.992], [1.692, 3.384, 2.992], [5.077, 6.769, 2.992], [5.077, 0.0, 2.992], [5.077, 3.384, 2.992], [3.372, 3.385, 4.187], [3.373, 6.766, 4.187], [3.378, 0.004, 4.189], [0.011, 3.385, 4.185], [0.01, 6.76, 4.187], [0.006, -0.003, 4.189], [3.359, 5.074, 5.387], [3.371, 8.46, 5.377], [3.374, 1.7, 5.389], [0.011, 5.07, 5.392], [0.015, 8.448, 5.376], [0.02, 1.699, 5.38], [5.078, 8.436, 6.53], [5.062, 5.071, 6.537], [5.088, 1.713, 6.537], [1.692, 8.461, 6.608], [1.691, 1.688, 6.624], [1.687, 5.075, 6.642], [5.107, -0.003, 7.654], [5.052, 6.736, 7.725], [5.076, 3.41, 7.741], [1.7, 10.144, 7.842], [1.679, 6.796, 7.843], [1.686, 3.362, 7.861], [3.49, 10.125, 8.898], [6.693, 6.793, 8.96], [6.708, 10.149, 8.967], [3.41, 6.739, 9.005], [3.431, 3.388, 9.015], [6.709, 3.438, 9.012], [3.77, 8.46, 10.112], [3.778, 1.614, 10.11], [6.471, 1.713, 10.138], [6.339, 8.478, 10.156], [6.748, 5.145, 10.234], [3.395, 5.073, 10.242], [2.731, 1.004, 11.824], [5.086, 5.14, 12.065], [1.438, 10.015, 12.213], [0.69, 1.82, 12.322], [3.041, 8.824, 12.367], [6.477, 3.652, 12.53], [4.4, 7.017, 12.6], [0.546, 7.196, 12.576], [2.766, 3.717, 12.596], [5.178, 0.33, 12.669], [2.919, 6.283, 13.782], [5.144, 2.862, 13.825], [2.939, 1.244, 13.867], [0.679, 4.72, 13.887], [0.639, 9.591, 13.961], [5.232, 8.109, 13.999], [0.669, 7.15, 15.216], [2.909, 3.781, 15.193], [5.176, 0.441, 15.256], [5.15, 5.466, 15.274], [0.657, 2.092, 15.318], [2.923, 8.843, 15.363], [5.162, 2.952, 16.597], [0.667, 9.714, 16.666], [2.917, 6.301, 16.595], [0.639, 4.612, 16.619], [2.904, 1.226, 16.636], [5.171, 7.975, 16.667], [2.901, 3.779, 17.972], [5.163, 0.394, 18.003], [0.66, 7.152, 17.995], [5.165, 5.464, 17.976], [0.648, 2.083, 17.99], [2.919, 8.846, 18.018], [2.905, 1.238, 19.351], [5.174, 7.997, 19.375], [0.649, 4.622, 19.344], [5.156, 2.931, 19.326], [0.655, 9.69, 19.37], [2.911, 6.308, 19.346], [0.645, 2.088, 20.702], [2.911, 8.845, 20.726], [5.161, 5.47, 20.708], [2.905, 3.772, 20.693], [5.166, 0.39, 20.706], [0.658, 7.155, 20.722], [0.65, 9.681, 22.08], [2.904, 6.304, 22.088], [5.165, 2.919, 22.051], [2.907, 1.248, 22.058], [5.18, 8.004, 22.102], [0.655, 4.635, 22.071]]}, "structure_relaxed_in_r2scan": {"lattice_angstrom": [[6.769, 0.0, 0.0], [0.0, 10.154, 0.0], [-1.035, 2.102, 37.526]], "species": ["Hf", "Hf", "Hf", "Rh", "Rh", "Rh", "Rh", "Rh", "Rh", "Rh", "Rh", "Rh", "Hf", "Hf", "Hf", "B", "B", "Rh", "Rh", "Rh", "B", "B", "As", "As", "As", "As", "As", "As", "B", "B", "B", "B", "B", "B", "As", "As", "As", "As", "As", "As", "B", "B", "B", "B", "B", "B", "As", "As", "As", "As", "As", "As", "B", "B", "B", "B", "B", "B", "As", "As", "As", "As", "As", "As", "B", "B", "B", "B", "B", "B", "As", "As", "As", "As", "As", "As", "B", "B", "B", "B", "B", "B", "As", "As", "As", "As", "As", "As", "B", "B", "B", "B", "B", "B", "As", "As", "As", "As", "As", "As", "B", "B", "B", "B", "B", "B", "As", "As", "As", "As", "As", "As", "B", "B", "B", "B", "B", "B", "As", "As", "As", "As", "As", "As", "B", "Rh", "B", "Rh", "Rh", "B", "B", "Hf", "Hf", "Hf", "Rh", "Rh", "Rh", "Rh", "Rh", "Rh", "Rh", "Rh", "Rh", "Hf", "Hf", "Hf", "Rh", "Rh", "Rh", "Rh", "Rh", "Rh", "Hf", "Hf", "Hf", "Rh", "Rh", "Rh", "Rh", "Rh", "Rh", "Rh", "Rh", "Rh", "Hf", "Hf", "Hf", "Rh", "Rh", "Rh", "Rh", "Rh", "Rh", "Rh", "Rh", "Rh"], "cartesian_positions_angstrom": [[6.199, 8.469, -14.119], [3.951, 1.687, -14.129], [1.692, 5.076, -14.082], [6.194, 3.402, -14.014], [3.958, 6.75, -14.005], [1.69, 0.001, -14.011], [1.718, 7.672, -12.668], [1.663, 2.482, -12.677], [3.935, 9.271, -12.664], [6.214, 0.884, -12.667], [3.962, 4.245, -12.602], [6.191, 5.905, -12.594], [3.914, 6.832, -11.383], [6.24, 3.318, -11.388], [1.69, 0.003, -11.426], [2.811, 3.264, -11.261], [0.566, 6.892, -11.255], [6.191, 8.632, -11.224], [3.96, 1.527, -11.227], [1.693, 5.078, -11.085], [5.855, 0.554, -10.628], [4.295, 9.605, -10.626], [3.502, 8.334, -9.055], [6.652, 1.823, -9.055], [0.094, 5.387, -8.957], [3.291, 4.769, -8.957], [6.762, 8.007, -8.931], [3.392, 2.149, -8.933], [1.748, 8.424, -7.871], [1.637, 1.731, -7.872], [5.077, 5.078, -7.82], [5.067, 1.749, -7.756], [5.086, 8.406, -7.755], [1.693, 5.078, -7.689], [1.692, 0.001, -6.684], [5.077, 0.001, -6.628], [5.098, 3.409, -6.556], [5.056, 6.746, -6.556], [1.753, 6.781, -6.555], [1.632, 3.374, -6.555], [3.379, -0.009, -5.431], [3.368, 3.388, -5.391], [3.396, 6.761, -5.336], [0.006, 0.01, -5.432], [-0.012, 3.393, -5.336], [0.016, 6.766, -5.391], [3.384, 1.683, -4.208], [3.378, 5.066, -4.175], [3.386, 8.473, -4.189], [-0.001, 1.681, -4.189], [0.007, 5.088, -4.175], [0.001, 8.472, -4.208], [5.077, 8.461, -2.992], [5.077, 1.692, -2.992], [5.077, 5.077, -2.992], [1.692, 8.461, -2.992], [1.692, 1.692, -2.992], [1.692, 5.077, -2.992], [5.077, 0.0, -1.795], [5.077, 3.384, -1.795], [5.077, 6.769, -1.795], [1.692, 0.0, -1.795], [1.692, 3.384, -1.795], [1.692, 6.769, -1.795], [0.0, 6.769, -0.598], [0.0, 0.0, -0.598], [0.0, 3.384, -0.598], [3.384, 6.769, -0.598], [3.384, 0.0, -0.598], [3.384, 3.384, -0.598], [0.0, 8.461, 0.598], [0.0, 1.692, 0.598], [0.0, 5.077, 0.598], [3.384, 8.461, 0.598], [3.384, 1.692, 0.598], [3.384, 5.077, 0.598], [1.692, 5.077, 1.795], [1.692, 8.461, 1.795], [1.692, 1.692, 1.795], [5.077, 5.077, 1.795], [5.077, 8.461, 1.795], [5.077, 1.692, 1.795], [1.692, 6.769, 2.992], [1.692, 0.0, 2.992], [1.692, 3.384, 2.992], [5.077, 6.769, 2.992], [5.077, 0.0, 2.992], [5.077, 3.384, 2.992], [3.372, 3.379, 4.186], [3.373, 6.762, 4.187], [3.378, -0.002, 4.188], [0.012, 3.381, 4.186], [0.011, 6.758, 4.186], [0.006, -0.006, 4.189], [3.358, 5.065, 5.383], [3.371, 8.454, 5.377], [3.372, 1.691, 5.386], [0.01, 5.065, 5.39], [0.015, 8.444, 5.376], [0.017, 1.692, 5.379], [5.079, 8.43, 6.527], [5.06, 5.059, 6.532], [5.086, 1.701, 6.535], [1.693, 8.452, 6.605], [1.69, 1.678, 6.62], [1.688, 5.064, 6.637], [5.106, -0.015, 7.661], [5.054, 6.726, 7.716], [5.07, 3.394, 7.736], [1.696, 10.133, 7.831], [1.684, 6.779, 7.831], [1.683, 3.352, 7.854], [3.484, 10.105, 8.901], [6.7, 6.761, 8.946], [6.707, 10.134, 8.974], [3.42, 6.737, 9.008], [3.433, 3.384, 9.012], [6.702, 3.41, 9.012], [3.787, 8.457, 10.136], [3.738, 1.596, 10.099], [6.437, 1.685, 10.156], [6.368, 8.432, 10.144], [6.727, 5.115, 10.215], [3.416, 5.059, 10.234], [2.763, 1.041, 11.86], [5.095, 5.166, 12.084], [1.449, 10.06, 12.228], [0.716, 1.852, 12.359], [3.058, 8.885, 12.413], [6.513, 3.703, 12.509], [4.453, 7.054, 12.636], [0.569, 7.279, 12.645], [2.763, 3.777, 12.658], [5.202, 0.395, 12.694], [2.947, 6.345, 13.806], [5.196, 2.908, 13.841], [2.952, 1.298, 13.89], [0.665, 4.762, 13.917], [0.674, 9.65, 13.992], [5.223, 8.172, 14.05], [0.672, 7.179, 15.269], [2.916, 3.818, 15.228], [5.178, 0.479, 15.286], [5.15, 5.487, 15.333], [0.664, 2.117, 15.353], [2.928, 8.868, 15.406], [5.145, 2.976, 16.642], [0.657, 9.743, 16.721], [2.908, 6.334, 16.648], [0.649, 4.636, 16.675], [2.916, 1.252, 16.688], [5.181, 7.989, 16.724], [2.899, 3.798, 18.018], [5.17, 0.417, 18.048], [0.667, 7.167, 18.048], [5.157, 5.48, 18.014], [0.647, 2.11, 18.016], [2.924, 8.875, 18.052], [2.901, 1.254, 19.385], [5.175, 8.022, 19.416], [0.647, 4.647, 19.384], [5.164, 2.958, 19.359], [0.655, 9.7, 19.413], [2.912, 6.333, 19.39], [0.649, 2.104, 20.73], [2.917, 8.863, 20.761], [5.162, 5.489, 20.744], [2.906, 3.79, 20.73], [5.167, 0.417, 20.746], [0.659, 7.181, 20.765], [0.674, 9.701, 22.102], [2.916, 6.328, 22.109], [5.175, 2.946, 22.068], [2.902, 1.264, 22.078], [5.167, 8.024, 22.116], [0.639, 4.658, 22.082]]}}, {"contact_face": "(100)", "contact_strains_percent": [-3.4, -3.4], "area_angstrom2": 57.3, "formula": "As45B40Hf16Rh41", "electron_barrier_eV": 1.23, "hole_barrier_eV": 0.53, "interface_energy_J_per_m2": 0.91, "rough_electron_barriers_at_the_semiconductors_upper_and_lower_faces_from_the_field_in_its_middle_eV": [1.1, 1.36], "k_mesh": [4, 4, 1], "largest_force_eV_per_angstrom": 0.035, "relaxation_settled": true, "thickest_mixed_layer_angstrom": 0.0, "contact_atoms": 57, "contact_atoms_over_3.6_angstrom_from_the_semiconductors": 40, "structure_from_the_learned_potential": {"lattice_angstrom": [[3.384, 6.769, 0.0], [-6.769, 3.384, 0.0], [-0.852, 4.227, 35.808]], "species": ["Rh", "Rh", "Rh", "Rh", "Rh", "Rh", "Rh", "Rh", "Hf", "Hf", "Hf", "Hf", "Rh", "Rh", "Rh", "Rh", "As", "As", "As", "As", "As", "B", "B", "B", "B", "B", "As", "As", "As", "As", "As", "B", "B", "B", "B", "B", "As", "As", "As", "As", "As", "B", "B", "B", "B", "B", "As", "As", "As", "As", "As", "B", "B", "B", "B", "B", "As", "As", "As", "As", "As", "B", "B", "B", "B", "B", "As", "As", "As", "As", "As", "B", "B", "B", "B", "B", "As", "As", "As", "As", "As", "B", "B", "B", "B", "B", "As", "As", "As", "As", "As", "B", "B", "B", "B", "B", "As", "As", "As", "As", "Rh", "As", "Rh", "Rh", "Rh", "Rh", "Hf", "Hf", "Hf", "Hf", "Rh", "Rh", "Rh", "Rh", "Rh", "Rh", "Rh", "Rh", "Hf", "Hf", "Hf", "Hf", "Rh", "Rh", "Rh", "Rh", "Rh", "Rh", "Rh", "Rh", "Rh", "Rh", "Rh", "Rh", "Hf", "Hf", "Hf", "Hf", "Rh", "Rh", "Rh", "Rh"], "cartesian_positions_angstrom": [[0.004, 6.769, -13.273], [0.875, 4.242, -13.262], [-4.25, 2.528, -13.258], [-1.686, 3.384, -13.26], [-2.547, 5.928, -13.223], [-0.83, 0.839, -13.222], [-3.379, 8.46, -13.182], [-5.073, 5.077, -13.148], [-3.42, 4.099, -11.337], [0.048, 2.674, -11.335], [1.638, 5.853, -11.316], [-1.626, 7.685, -11.312], [-0.896, 5.132, -11.279], [-2.478, 1.64, -11.277], [-3.994, 6.699, -10.918], [-6.152, 3.454, -10.917], [-3.382, 8.462, -9.124], [-0.102, 4.77, -9.03], [-3.278, 2.008, -9.029], [0.068, 1.721, -8.871], [-3.45, 5.047, -8.872], [1.662, 5.069, -7.878], [-1.66, 8.472, -7.878], [-1.672, 1.719, -7.748], [-1.71, 5.052, -7.748], [-5.076, 5.076, -7.655], [1.658, 6.758, -6.63], [-1.656, 6.783, -6.63], [1.705, 3.416, -6.562], [-5.087, 3.355, -6.56], [-1.691, 3.386, -6.523], [0.0, 6.77, -5.396], [-3.394, 3.366, -5.359], [-3.36, 6.79, -5.403], [-6.793, 3.366, -5.402], [0.01, 3.406, -5.359], [-3.383, 1.682, -4.18], [-3.384, 5.084, -4.196], [-3.384, 8.463, -4.189], [0.0, 1.689, -4.196], [-0.001, 5.09, -4.18], [1.692, 5.077, -2.992], [-1.692, 1.692, -2.992], [-1.692, 5.077, -2.992], [-1.692, 8.461, -2.992], [-5.077, 5.077, -2.992], [1.692, 6.769, -1.795], [-1.692, 3.384, -1.795], [-1.692, 6.769, -1.795], [-5.077, 3.384, -1.795], [1.692, 3.384, -1.795], [-3.384, 6.769, -0.598], [-6.769, 3.384, -0.598], [0.0, 3.384, -0.598], [0.0, 6.769, -0.598], [-3.384, 3.384, -0.598], [-3.384, 8.461, 0.598], [0.0, 1.692, 0.598], [0.0, 5.077, 0.598], [-3.384, 1.692, 0.598], [-3.384, 5.077, 0.598], [-1.692, 5.077, 1.795], [-1.692, 8.461, 1.795], [-5.077, 5.077, 1.795], [1.692, 5.077, 1.795], [-1.692, 1.692, 1.795], [-1.692, 6.769, 2.992], [-5.077, 3.384, 2.992], [-5.077, 6.769, 2.992], [1.692, 6.769, 2.992], [-1.692, 3.384, 2.992], [0.0, 3.372, 4.19], [-0.003, 6.762, 4.182], [-3.383, 3.388, 4.182], [-3.386, 6.778, 4.19], [-3.385, 10.152, 4.19], [-0.001, 5.065, 5.376], [-3.385, 1.691, 5.365], [-3.384, 5.086, 5.376], [-3.387, 8.472, 5.398], [0.002, 1.679, 5.398], [-1.693, 5.074, 6.566], [-1.674, 8.484, 6.573], [-1.712, 1.664, 6.573], [1.672, 5.088, 6.59], [-5.058, 5.06, 6.59], [-1.732, 3.361, 7.728], [-1.654, 6.788, 7.728], [1.691, 3.383, 7.768], [1.66, 6.751, 7.806], [-5.047, 3.398, 7.806], [3.383, 6.766, 8.916], [-0.118, 3.336, 8.968], [-3.27, 6.811, 8.968], [-0.041, 6.765, 9.038], [-3.347, 3.382, 9.038], [-0.194, 1.616, 10.145], [-3.196, 8.528, 10.146], [-0.32, 5.004, 10.174], [-3.066, 5.143, 10.174], [1.691, 3.382, 10.327], [-0.001, 8.457, 10.326], [-1.701, 9.105, 12.177], [-1.686, 1.039, 12.181], [0.01, 4.182, 12.463], [-3.402, 5.963, 12.462], [-2.567, 3.452, 12.585], [-0.826, 6.694, 12.585], [-5.84, 5.003, 12.592], [2.447, 5.141, 12.593], [-0.003, 8.456, 14.422], [3.381, 6.764, 14.448], [-0.846, 2.526, 14.458], [-2.544, 7.617, 14.458], [-1.696, 5.072, 14.486], [-4.224, 4.201, 14.494], [0.833, 5.943, 14.494], [1.688, 3.379, 14.505], [-0.857, 6.778, 16.521], [2.541, 5.069, 16.521], [-2.536, 3.369, 16.521], [0.835, 1.693, 16.521], [-5.077, 2.537, 16.484], [-1.696, 0.838, 16.487], [-3.384, 5.914, 16.502], [-0.006, 4.232, 16.505], [-2.54, 7.61, 18.524], [0.844, 5.917, 18.527], [-4.232, 4.226, 18.52], [-0.847, 2.534, 18.524], [-0.004, 8.456, 18.523], [3.382, 6.762, 18.522], [-1.694, 5.074, 18.527], [1.692, 3.38, 18.528], [-0.848, 6.753, 20.532], [2.534, 5.088, 20.532], [-2.53, 3.393, 20.522], [0.831, 1.678, 20.523], [-5.075, 2.532, 20.544], [-1.701, 0.846, 20.568], [-3.389, 5.922, 20.548], [0.007, 4.224, 20.572]]}, "structure_relaxed_in_r2scan": {"lattice_angstrom": [[3.384, 6.769, 0.0], [-6.769, 3.384, 0.0], [-0.852, 4.229, 35.843]], "species": ["Rh", "Rh", "Rh", "Rh", "Rh", "Rh", "Rh", "Rh", "Hf", "Hf", "Hf", "Hf", "Rh", "Rh", "Rh", "Rh", "As", "As", "As", "As", "As", "B", "B", "B", "B", "B", "As", "As", "As", "As", "As", "B", "B", "B", "B", "B", "As", "As", "As", "As", "As", "B", "B", "B", "B", "B", "As", "As", "As", "As", "As", "B", "B", "B", "B", "B", "As", "As", "As", "As", "As", "B", "B", "B", "B", "B", "As", "As", "As", "As", "As", "B", "B", "B", "B", "B", "As", "As", "As", "As", "As", "B", "B", "B", "B", "B", "As", "As", "As", "As", "As", "B", "B", "B", "B", "B", "As", "As", "As", "As", "Rh", "As", "Rh", "Rh", "Rh", "Rh", "Hf", "Hf", "Hf", "Hf", "Rh", "Rh", "Rh", "Rh", "Rh", "Rh", "Rh", "Rh", "Hf", "Hf", "Hf", "Hf", "Rh", "Rh", "Rh", "Rh", "Rh", "Rh", "Rh", "Rh", "Rh", "Rh", "Rh", "Rh", "Hf", "Hf", "Hf", "Hf", "Rh", "Rh", "Rh", "Rh"], "cartesian_positions_angstrom": [[0.005, 6.768, -13.296], [0.872, 4.242, -13.292], [-4.245, 2.526, -13.29], [-1.689, 3.386, -13.26], [-2.545, 5.923, -13.227], [-0.834, 0.846, -13.225], [-3.38, 8.462, -13.197], [-5.074, 5.076, -13.128], [-3.431, 4.06, -11.35], [0.053, 2.71, -11.35], [1.646, 5.818, -11.345], [-1.641, 7.718, -11.347], [-0.913, 5.153, -11.251], [-2.466, 1.615, -11.25], [-3.963, 6.681, -10.866], [-6.187, 3.471, -10.865], [-3.383, 8.461, -9.09], [-0.093, 4.823, -9.016], [-3.292, 1.95, -9.016], [0.056, 1.715, -8.885], [-3.439, 5.053, -8.884], [1.664, 5.077, -7.867], [-1.663, 8.463, -7.866], [-1.673, 1.709, -7.756], [-1.711, 5.062, -7.755], [-5.077, 5.076, -7.683], [1.663, 6.757, -6.609], [-1.663, 6.782, -6.609], [1.703, 3.41, -6.568], [-5.087, 3.359, -6.567], [-1.692, 3.385, -6.534], [-0.0, 6.769, -5.384], [-3.394, 3.365, -5.366], [-3.366, 6.787, -5.395], [-6.788, 3.366, -5.395], [0.01, 3.404, -5.366], [-3.384, 1.684, -4.178], [-3.385, 5.08, -4.196], [-3.385, 8.461, -4.184], [0.001, 1.689, -4.196], [-0.001, 5.085, -4.178], [1.692, 5.077, -2.992], [-1.692, 1.692, -2.992], [-1.692, 5.077, -2.992], [-1.692, 8.461, -2.992], [-5.077, 5.077, -2.992], [1.692, 6.769, -1.795], [-1.692, 3.384, -1.795], [-1.692, 6.769, -1.795], [-5.077, 3.384, -1.795], [1.692, 3.384, -1.795], [-3.384, 6.769, -0.598], [-6.769, 3.384, -0.598], [0.0, 3.384, -0.598], [0.0, 6.769, -0.598], [-3.384, 3.384, -0.598], [-3.384, 8.461, 0.598], [0.0, 1.692, 0.598], [0.0, 5.077, 0.598], [-3.384, 1.692, 0.598], [-3.384, 5.077, 0.598], [-1.692, 5.077, 1.795], [-1.692, 8.461, 1.795], [-5.077, 5.077, 1.795], [1.692, 5.077, 1.795], [-1.692, 1.692, 1.795], [-1.692, 6.769, 2.992], [-5.077, 3.384, 2.992], [-5.077, 6.769, 2.992], [1.692, 6.769, 2.992], [-1.692, 3.384, 2.992], [0.002, 3.374, 4.188], [-0.001, 6.764, 4.179], [-3.383, 3.388, 4.179], [-3.387, 6.778, 4.188], [-3.385, 10.153, 4.193], [-0.001, 5.066, 5.371], [-3.385, 1.691, 5.36], [-3.384, 5.086, 5.371], [-3.386, 8.468, 5.399], [0.001, 1.684, 5.399], [-1.693, 5.075, 6.55], [-1.669, 8.481, 6.569], [-1.717, 1.669, 6.569], [1.671, 5.081, 6.591], [-5.056, 5.07, 6.591], [-1.738, 3.372, 7.723], [-1.648, 6.778, 7.724], [1.691, 3.383, 7.78], [1.664, 6.754, 7.8], [-5.049, 3.396, 7.8], [3.384, 6.767, 8.921], [-0.126, 3.329, 8.954], [-3.26, 6.821, 8.955], [-0.036, 6.761, 9.038], [-3.35, 3.389, 9.038], [-0.172, 1.626, 10.14], [-3.214, 8.524, 10.141], [-0.307, 5.004, 10.182], [-3.079, 5.144, 10.182], [1.691, 3.383, 10.437], [-0.0, 8.459, 10.299], [-1.733, 9.073, 12.129], [-1.655, 1.077, 12.13], [-0.008, 4.173, 12.46], [-3.378, 5.976, 12.46], [-2.595, 3.449, 12.619], [-0.79, 6.7, 12.618], [-5.812, 4.989, 12.626], [2.423, 5.161, 12.626], [-0.0, 8.458, 14.427], [3.383, 6.766, 14.467], [-0.844, 2.525, 14.479], [-2.543, 7.624, 14.477], [-1.693, 5.075, 14.485], [-4.226, 4.202, 14.531], [0.838, 5.947, 14.535], [1.691, 3.383, 14.505], [-0.861, 6.78, 16.543], [2.548, 5.068, 16.546], [-2.527, 3.37, 16.54], [0.834, 1.695, 16.544], [-5.079, 2.54, 16.498], [-1.691, 0.839, 16.503], [-3.389, 5.922, 16.516], [0.0, 4.228, 16.52], [-2.541, 7.613, 18.557], [0.847, 5.919, 18.544], [-4.232, 4.23, 18.536], [-0.848, 2.534, 18.546], [-0.001, 8.459, 18.55], [3.381, 6.767, 18.53], [-1.691, 5.076, 18.539], [1.689, 3.382, 18.55], [-0.842, 6.749, 20.549], [2.53, 5.093, 20.55], [-2.526, 3.395, 20.533], [0.831, 1.677, 20.534], [-5.08, 2.535, 20.564], [-1.699, 0.847, 20.601], [-3.384, 5.921, 20.568], [0.004, 4.224, 20.607]]}}], "notes_on_the_results": {"notes": ["in cell 2 the two interfaces together are rich in the semiconductor's anions, as the search could choose among a face's endings and add atoms; a real contact with fewer to draw on could have another barrier", "the search could add or remove atoms at the chemical potentials given, as if from a reservoir, and the interface energy includes what that gained; had the two crystals been their only source, with pure elements left over, the same cells would give 1.19 J/m², or less if those elements reacted in turn"]}, "run_times": ["structure search with the learned potential PET-MAD, 2 runs (142 to 176 atoms): 824 to 898 s each on 16 vCPUs (AMD EPYC, Intel Xeon).", "r²SCAN relaxation in our DFT code, 2 runs (142 to 176 atoms): 207 to 275 s each on 16 vCPUs (AMD EPYC, Intel Xeon).", "r²SCAN single point in our DFT code (176 atoms): 2,684 s on 16 vCPUs (Intel Xeon).", "r²SCAN single point in our DFT code (142 atoms): 241 s on 16 vCPUs (AMD EPYC)."]}